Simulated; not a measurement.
{"formula": "Cs2MnI4", "space_group": "P2_1/m", "property": "Bader charges", "method": {"name": "r²SCAN+U+rVV10 (U = 1.7 eV on Mn), with Bader's analysis of the density", "program": "our DFT code", "known_error": "In our tests on over 100 crystals, our DFT code's and VASP's mean charges of an element differed by 0.01 e in the median, and by about 0.3 e at most, in perchlorates, where our DFT code's match a calculation with all the electrons."}, "notes": ["A Bader charge is not an oxidation state: in a salt it's usually smaller, and in an alloy it also counts how the atoms share the space.", "Our own script averages the atoms' charges, and gives any maximum of the density on a bond between two like atoms of a non-metal or metalloid to those atoms.", "The values leave out spin–orbit coupling.", "The remaining notes are on the crystal's structure and ground state.", "In our tests on five chlorides and bromides, the gap in r²SCAN with a U was up to 1.5 eV too narrow.", "With spin–orbit coupling a gap in r²SCAN+U+rVV10 is usually too narrow, so it needn't be nearer the real one than the gap without.", "r²SCAN+U+rVV10 can choose the wrong magnetic order, or give one to a crystal that really has none."], "caution": "The crystal's structure or ground state is in some doubt; see the notes after the results.", "values": {"mean_charges_e": {"Cs": 0.83, "Mn": 1.14, "I": -0.7}, "mean_basin_volumes_Å3": {"Cs": 41.3, "Mn": 16.1, "I": 56.4}}, "structure": {"cell": {"a": 7.73, "b": 8.198, "c": 10.942, "beta": 110.39}, "sites": [["Cs", "2e", 0.1847, 0.25, 0.4049], ["Cs", "2e", 0.3069, 0.25, 0.9675], ["Mn", "2e", 0.6853, 0.25, 0.778], ["I", "2e", 0.854, 0.25, 0.0436], ["I", "2e", 0.9167, 0.25, 0.6425], ["I", "4f", 0.4568, 0.5096, 0.7128]], "relaxed_in": "r²SCAN+U+rVV10 (U = 1.7 eV on Mn)", "starting_structure": "a calculated one, made by putting other elements into a structure from the Materials Project or the Crystallography Open Database and relaxing it with the learned potential PET-OMat"}, "ground_state": {"method": "r²SCAN+U+rVV10", "program": "our DFT code", "energy_above_hull_meV_per_atom": 5, "magnetic_order": "antiferromagnetic"}, "notes_on_the_results": {"notes": ["The remaining notes are on the crystal's structure and ground state.", "The ground state's band edges weren't searched for again with spin–orbit coupling, so its gap with that may be too wide."]}, "run_times": {"this_property": ["Our DFT code, r²SCAN+U+rVV10 single point with Bader charges (28 atoms, 36 k-points, spin-polarised): 2.1 min on 16 vCPUs (Intel Xeon)."]}}